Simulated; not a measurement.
{"formula": "ZrTi3Ni2", "space_group": "C2/m", "property": "magnetic ground state among collinear orders", "method": {"name": "r²SCAN", "program": "dft", "known_error": "On metals with no moment on V to Ni or in an f shell in our tests, it told rightly whether a magnet has a net moment or is an antiferromagnet in 4 of 7, gave moments to 7 of 18 that have no magnetic order, and made weak magnets' moments several times too large. Its competing phases and elements may have used any of our builds. Put on one zero, their energies agreed within 0.13 meV per atom in nine of ten, but about one magnetic run in fifty ended in another state."}, "notes": ["The moments are spins alone, and a site's is that within a sphere whose radius is about 0.4 of its atom's shortest bond.", "A label such as Ti1 counts that element's sites, in the structure's order.", "The polarisation is averaged over about 0.1 eV."], "caution": "Some of these results are doubtful; see the notes after them.", "structure": {"cell": {"a": 13.594, "b": 4.261, "c": 7.53, "beta": 120.7}, "sites": [["Zr", "4i", 0.1263, 0, 0.1885], ["Ti", "4i", 0.0575, 0, 0.7154], ["Ti", "4i", 0.3004, 0, 0.9823], ["Ti", "4i", 0.3834, 0, 0.4599], ["Ni", "4i", 0.236, 0, 0.5941], ["Ni", "4i", 0.5008, 0, 0.1648]], "relaxed_in": "r²SCAN", "starting_structure": "a calculated one from the Alexandria database"}, "values": {"magnetic_order": "ferromagnetic", "kind_of_order_is_decided_in_this_method": false, "net_moment_μB_per_formula_unit": 0.42, "magnetisation_T": 0.052, "site_moments_μB": {"Ti1": -0.06, "Ti2": 0.34, "Ni1": 0.03}, "spin_polarisation_at_fermi_level_percent": 3, "list_of_orders": [{"order": "parallel spins", "energy_meV_per_magnetic_atom": 0}, {"order": "spins opposed in none of the Ti2–Ti2 pairs at 2.62 Å, none at 5.30 Å and all at 6.86 Å", "energy_meV_per_magnetic_atom": 1.1}, {"order": "spins opposed in none of the Ti2–Ti2 pairs at 2.62 Å, all at 5.30 Å and none at 6.86 Å", "energy_meV_per_magnetic_atom": 5.1}, {"order": "spins opposed in none of the Ti2–Ti2 pairs at 2.62 Å, all at 5.30 Å and all at 6.86 Å", "energy_meV_per_magnetic_atom": 5.3}]}, "ground_state": {"method": "r²SCAN", "program": "dft", "energy_above_hull_meV_per_atom": 83}, "notes_on_the_results": {"notes": ["By their coarse meshes of k-points, the list's energies can be several meV off.", "The magnetic order is undecided, since the lowest states are too close to rank with confidence. One of them has opposed spins and no net moment, and the values are for another. DFT often gives a metal weak moments that the real one lacks, so this one's may not be real.", "This is the lowest state found from 13 collinear starts. The list's distances and energies, per magnetic atom, are from rougher runs with fewer k-points, on the structure relaxed from parallel spins. With the full k-points, and relaxed only where that promised a gain, the best other state lies 1.2 meV per magnetic atom higher. The list leaves out further states, from +9.7 up. The atoms that count as magnetic here are 1/3 of the Ti."]}}